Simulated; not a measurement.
{"formula": "ScTiCu4Ga2", "space_group": "P4/mmm", "property": "surface energy and work function", "of": {"face": "(1 0 1)", "terminations": ["Cu, with 2 Ga at 0.83 Å beneath it as cut", "Cu, with ScTi at 0.83 Å beneath it as cut"]}, "method": {"name": "r²SCAN on a slab", "program": "dft", "known_error": "In our r²SCAN tests, work functions were 0.2 eV too low on average and up to 0.7 (37 faces of 16 crystals), and five elements' mean surface energies within 21% of measurement; compounds' are untested."}, "notes": ["The surface stress is rough: in our test on one face of a metal, it went from 0.8 to 1.9 N/m with the mesh and the thickness.", "The cut parts a slightly buckled plane of atoms, and a face that ends in the whole plane can have very different values.", "The cut breaks 19.0 Cu–Ga (2.58 to 2.66 Å), 12.6 Cu–Cu (3.02 Å), 12.6 Sc–Cu (2.66 Å), 9.5 Sc–Ga (3.02 Å), 9.5 Ti–Ga (3.02 Å) and 6.3 Ti–Cu (2.58 Å) bonds per nm², for the two new faces together.", "The slab's two sides differ, so its energy and stress are their means, and any pair of numbers is in the order of the terminations.", "The slab is bare and stoichiometric. A learned potential (PET-OMat) chose its cut and starting positions, from which r²SCAN relaxed it, with its middle held. A reconstruction may have been missed, and no other thickness was tried."], "values": {"mean_surface_energy_J_per_m2": 1.8, "work_function_eV": [4.28, 3.7], "mean_tensile_surface_stress_averaged_over_directions_N_per_m": 2.0, "outer_atoms_move_out_from_slab_middle_A": [{"Cu": -0.19}, {"Cu": -0.3}]}, "structure": {"cell": {"a": 4.274, "c": 6.045}, "sites": [["Sc", "1a", 0, 0, 0], ["Ti", "1d", 0.5, 0.5, 0.5], ["Cu", "4i", 0, 0.5, 0.262], ["Ga", "1b", 0, 0, 0.5], ["Ga", "1c", 0.5, 0.5, 0]], "relaxed_in": "r²SCAN", "starting_structure": "a calculated one from the Open Quantum Materials Database", "slab": {"atoms": 24, "thickness_A": 10.5, "surface_cell": {"a": 4.27, "b": 7.4, "gamma": 90.0}}}, "ground_state": {"method": "r²SCAN", "program": "dft", "energy_above_hull_meV_per_atom": 10, "magnetic_order": "none"}, "notes_on_the_results": {"notes": ["Another cut of this face gives 1.72 J/m², as the mean of its two sides."]}, "run_times": {"this_property": ["The learned potential PET-OMat, first guess at the structure, which DFT may not use (8 atoms): 11 s on 4 vCPUs (AMD EPYC).", "The learned potential PET-OMat, screening and relaxations of candidate slabs, 4 runs (at most 112 atoms): from 26 s (1 face) to 4.0 min (13 faces) on 16 vCPUs, summing to 6.0 min.", "r²SCAN relaxation in a fixed cell, 4 runs (24 atoms, cell with vacuum): from 40 s (81 k-points, 4 steps) to 1.7 min (45 k-points, 5 steps) on 16 vCPUs (Intel Xeon), summing to 5.0 min.", "r²SCAN single point, 4 runs (24 atoms, cell with vacuum): from 35 s (169 k-points) to 1.9 min (104 k-points) on 16 vCPUs (Intel Xeon), summing to 4.7 min.", "r²SCAN single point, 3 runs (8 atoms): from 29 s (1,859 k-points) to 82 s (1,976 k-points) on 4 vCPUs (Intel Xeon), summing to 2.7 min.", "Together these used 4.4 vCPU-hours.", "These runs were for 4 cuts of its faces together."]}}